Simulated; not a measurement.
{"formula": "NaPuBe2H8", "space_group": "P-3", "property": "Bader charges", "method": {"name": "r²SCAN, with Bader's analysis of the density", "program": "our DFT code", "known_error": "In our tests on over 100 crystals, our DFT code's and VASP's mean charges of an element differed by 0.01 e in the median, and by about 0.3 e at most, in perchlorates, where our DFT code's match a calculation with all the electrons."}, "notes": ["Sites are numbered by element in the order of the structure's list, and are given only where an element's atoms differ by 0.05 e or more.", "A Bader charge is not an oxidation state: in a salt it's usually smaller, and in an alloy it also counts how the atoms share the space.", "Our own script averages the atoms' charges, and gives any maximum of the density on a bond between two like atoms of a non-metal or metalloid to those atoms.", "Electrons between the atoms, as in an electride, count as an atom's unless the density has a maximum there.", "The values leave out spin–orbit coupling.", "The remaining notes are on the crystal's structure and ground state.", "A partly filled 5f shell has several states in r²SCAN, and a calculation can end in one that is up to 0.1 eV per atom above the lowest, with another gap and another ranking of the magnetic orders. In our tests, r²SCAN's volumes for metals with moments on plutonium ran from 6% too small to 10% too large.", "The ground state's moments on plutonium are the spins alone, without the orbital moments that spin–orbit coupling brings. The real moments on plutonium, and their order, may be quite different, and in many such metals they vanish.", "DFT can miss strong correlation in the 5f bands of plutonium, so the real states at the Fermi level may be quite different.", "r²SCAN can give a metal moments that are too large, or that the real one lacks, and can choose the wrong order."], "caution": "The crystal's structure or ground state is in some doubt; see the notes after the results.", "structure": {"cell": {"a": 4.505, "c": 7.181}, "sites": [["Na", "1a", 0, 0, 0], ["Pu", "1b", 0, 0, 0.5], ["Be", "2d", "1/3", "2/3", 0.2949], ["H", "2d", "1/3", "2/3", 0.4996], ["H", "6g", 0.0898, 0.3292, 0.2437]], "relaxed_in": "r²SCAN", "starting_structure": "a calculated one from the Alexandria database"}, "values": {"mean_charges_e": {"Na": 0.87, "Pu": 1.85, "Be": 1.62, "H": -0.74}, "charges_of_unlike_sites_e": {"H1": -0.71, "H2": -0.76}, "mean_basin_volumes_Å3": {"Na": 10.4, "Pu": 19.4, "Be": 2.1, "H": 11.3}}, "ground_state": {"method": "r²SCAN", "program": "our DFT code", "energy_above_hull_meV_per_atom": 24, "magnetic_order": "ferromagnetic", "kind_of_order_is_decided_in_this_method": false}, "notes_on_the_results": {"notes": ["The remaining notes are on the crystal's structure and ground state.", "The magnetic order is undecided, since the lowest states are too close to rank with confidence.", "The ground state's bands, in r²SCAN, touch or overlap only slightly, and that functional can close a real gap.", "Spin–orbit coupling takes the ground state's density of states at the Fermi level from 0.03 to 0.26 per eV per atom."]}, "run_times": {"this_property": ["Our DFT code, r²SCAN single point with Bader charges (12 atoms, 900 k-points, spin-polarised): 32 s on 16 vCPUs (Intel Xeon)."]}}